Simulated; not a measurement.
{"material": "amorphous Ga₀.₆Ge₀.₄O₁.₇ on GaN", "family": "amorphous insulators on GaN and silicon carbide", "design": {"channel": "GaN", "host": "Ga", "guest": "Ge", "share": 0.4, "nitrogen": 0}, "what": "one periodic stack of amorphous Ga₀.₆Ge₀.₄O₁.₇ and GaN(0001), with two interfaces", "formula": "Ga148Ge19H18N120O89", "method": "Quenched from the melt with the learned potential PET-MAD, and partly relaxed in r²SCAN with the channel's inner planes held. The barriers use this stack's line-up, HSE06 edges for the channel, and dielectric-dependent PBE0 edges for the vibrating glass. The channel is two mirrored halves, whose backs are capped with hydrogen and face each other across a gap.", "check_against_measurements": {"summary": "Barriers for holes were compared with 18 photoemission values from three groups, mostly of simple oxides on GaN. A change of insulator within one group's values was 0.63 eV off, against 1.03 eV for predicting no change, but among the metal oxides alone it was hardly better than predicting no change. Barriers for electrons failed the same check (1.6 eV off, no better than no change), and oxynitrides, the interface's own dipole and the other properties are unchecked.", "properties": {"barrier for holes": {"bar": "missed, with an error in a change of 0.63 eV, where 0.5 was allowed and predicting no change gives 1.03", "least_change_taken_as_resolved": "0.65 eV"}}, "failed": {"barrier for electrons": "an error in a change of 1.63 eV, against a bar of 0.50 and 1.60 for predicting no change"}}, "known_limit": "Against 12 measured cases on GaN and SiC, ten of this method's conduction edges were within about 0.8 eV, as often high as low. MgO's was about 3 eV too low, and that of an oxide of Al and Ti 1.5 eV too high. So a change in the barrier for electrons between insulators was no better than predicting none.", "caveats": ["By our own rule, a cell is partly crystallised if its cations' strongest Bragg peak is over half a perfect crystal's. Glassy ones have 0.15 to 0.4 of it, and some lie between.", "The hybrid's gaps of these glasses can miss those of real films by about 2 eV either way. Silica's is 9.9 eV against a measured 8.9 (Afanas'ev and Stesmans, 2000), and MgO's barriers on GaN are 2.3 eV for holes and 0.1 for electrons, against a measured 1.2 and 2.8 (Supardan and colleagues, 2019)."], "against_photoemission": "This very pair wasn't compared. In the check's Ga₂O₃ on GaN, the insulator's conduction edge over the channel's valence edge is 0.38 eV below one group's measured value, and the barrier for holes is within 0.1 eV of one group's measured value. This design may miss by another amount.", "quench_ps": 13.8, "partly_crystallised": false, "strongest_bragg_peak_of_the_cations": 0.194, "barriers_ev": {"electrons": 0.377, "holes": 2.148}, "r2scan_gap_at_one_k_point_ev": 2.066, "largest_force_left_ev_angstrom": 0.035, "structure_from_learned_potential": {"lattice_angstrom": [[9.567, 5.524, 0.0], [-9.567, 5.524, 0.0], [0.0, 0.0, 48.226]], "sites_fractional": [["Ga", 0.0027, 0.4945, 0.5821], ["Ga", 0.1626, 0.8263, 0.5837], ["Ga", 0.9993, 0.9968, 0.5803], ["Ga", 0.1689, 0.3319, 0.5805], ["Ga", 0.3388, 0.6691, 0.5847], ["Ga", 0.3342, 0.1635, 0.5801], ["Ga", 0.5003, 0.4962, 0.5833], ["Ga", 0.6705, 0.8317, 0.5809], ["Ga", 0.4986, 0.997, 0.5816], ["Ga", 0.665, 0.3275, 0.5812], ["Ga", 0.8304, 0.6579, 0.5846], ["Ga", 0.8305, 0.1646, 0.579], ["N", 0.1692, 0.6622, 0.5693], ["N", 0.3302, 0.9928, 0.5689], ["N", 0.166, 0.1642, 0.5675], ["N", 0.3351, 0.5002, 0.5695], ["N", 0.5033, 0.8332, 0.5685], ["N", 0.5009, 0.3302, 0.5679], ["N", 0.6688, 0.6636, 0.5692], ["N", 0.8348, 0.9996, 0.5676], ["N", 0.6636, 0.163, 0.5673], ["N", 0.8347, 0.4948, 0.5691], ["N", 0.9944, 0.8272, 0.5692], ["N", 0.001, 0.3295, 0.5681], ["Ga", 0.1678, 0.6664, 0.5289], ["Ga", 0.3325, 0.9982, 0.5284], ["Ga", 0.1665, 0.1664, 0.5275], ["Ga", 0.3344, 0.5012, 0.5288], ["Ga", 0.5, 0.8329, 0.5283], ["Ga", 0.5003, 0.3335, 0.528], ["Ga", 0.6675, 0.6659, 0.5287], ["Ga", 0.8334, 0.9995, 0.5275], ["Ga", 0.6655, 0.1662, 0.5274], ["Ga", 0.8338, 0.4998, 0.5286], ["Ga", 0.9989, 0.8315, 0.5287], ["Ga", 0.0006, 0.3337, 0.5277], ["N", 0.0, 0.5, 0.5147], ["N", 0.1667, 0.8333, 0.5147], ["N", 0.0, 0.0, 0.5147], ["N", 0.1667, 0.3333, 0.5147], ["N", 0.3333, 0.6667, 0.5147], ["N", 0.3333, 0.1667, 0.5147], ["N", 0.5, 0.5, 0.5147], ["N", 0.6667, 0.8333, 0.5147], ["N", 0.5, 0.0, 0.5147], ["N", 0.6667, 0.3333, 0.5147], ["N", 0.8333, 0.6667, 0.5147], ["N", 0.8333, 0.1667, 0.5147], ["Ga", 0.0, 0.5, 0.4741], ["Ga", 0.1667, 0.8333, 0.4741], ["Ga", 0.0, 0.0, 0.4741], ["Ga", 0.1667, 0.3333, 0.4741], ["Ga", 0.3333, 0.6667, 0.4741], ["Ga", 0.3333, 0.1667, 0.4741], ["Ga", 0.5, 0.5, 0.4741], ["Ga", 0.6667, 0.8333, 0.4741], ["Ga", 0.5, 0.0, 0.4741], ["Ga", 0.6667, 0.3333, 0.4741], ["Ga", 0.8333, 0.6667, 0.4741], ["Ga", 0.8333, 0.1667, 0.4741], ["N", 0.1667, 0.6667, 0.4608], ["N", 0.3333, 1.0, 0.4608], ["N", 0.1667, 0.1667, 0.4608], ["N", 0.3333, 0.5, 0.4608], ["N", 0.5, 0.8333, 0.4608], ["N", 0.5, 0.3333, 0.4608], ["N", 0.6667, 0.6667, 0.4608], ["N", 0.8333, 1.0, 0.4608], ["N", 0.6667, 0.1667, 0.4608], ["N", 0.8333, 0.5, 0.4608], ["N", 0.0, 0.8333, 0.4608], ["N", 1.0, 0.3333, 0.4608], ["Ga", 0.1667, 0.6667, 0.4202], ["Ga", 0.3333, 1.0, 0.4202], ["Ga", 0.1667, 0.1667, 0.4202], ["Ga", 0.3333, 0.5, 0.4202], ["Ga", 0.5, 0.8333, 0.4202], ["Ga", 0.5, 0.3333, 0.4202], ["Ga", 0.6667, 0.6667, 0.4202], ["Ga", 0.8333, 1.0, 0.4202], ["Ga", 0.6667, 0.1667, 0.4202], ["Ga", 0.8333, 0.5, 0.4202], ["Ga", 0.0, 0.8333, 0.4202], ["Ga", 1.0, 0.3333, 0.4202], ["N", 0.0, 0.5, 0.407], ["N", 0.1667, 0.8333, 0.407], ["N", 0.0, 0.0, 0.407], ["N", 0.1667, 0.3333, 0.407], ["N", 0.3333, 0.6667, 0.407], ["N", 0.3333, 0.1667, 0.407], ["N", 0.5, 0.5, 0.407], ["N", 0.6667, 0.8333, 0.407], ["N", 0.5, 0.0, 0.407], ["N", 0.6667, 0.3333, 0.407], ["N", 0.8333, 0.6667, 0.407], ["N", 0.8333, 0.1667, 0.407], ["Ga", 0.0, 0.5, 0.3664], ["Ga", 0.1667, 0.8333, 0.3664], ["Ga", 0.0, 0.0, 0.3664], ["Ga", 0.1667, 0.3333, 0.3664], ["Ga", 0.3333, 0.6667, 0.3664], ["Ga", 0.3333, 0.1667, 0.3664], ["Ga", 0.5, 0.5, 0.3664], ["Ga", 0.6667, 0.8333, 0.3664], ["Ga", 0.5, 0.0, 0.3664], ["Ga", 0.6667, 0.3333, 0.3664], ["Ga", 0.8333, 0.6667, 0.3664], ["Ga", 0.8333, 0.1667, 0.3664], ["N", 0.1667, 0.6667, 0.3531], ["N", 0.3333, 1.0, 0.3531], ["N", 0.1667, 0.1667, 0.3531], ["N", 0.3333, 0.5, 0.3531], ["N", 0.5, 0.8333, 0.3531], ["N", 0.5, 0.3333, 0.3531], ["N", 0.6667, 0.6667, 0.3531], ["N", 0.8333, 1.0, 0.3531], ["N", 0.6667, 0.1667, 0.3531], ["N", 0.8333, 0.5, 0.3531], ["N", 0.0, 0.8333, 0.3531], ["N", 1.0, 0.3333, 0.3531], ["H", 0.3333, 1.0, 0.332], ["H", 0.1667, 0.1667, 0.332], ["H", 0.3333, 0.5, 0.332], ["H", 0.5, 0.8333, 0.332], ["H", 0.6667, 0.6667, 0.332], ["H", 0.6667, 0.1667, 0.332], ["H", 0.8333, 0.5, 0.332], ["H", 0.0, 0.8333, 0.332], ["H", 1.0, 0.3333, 0.332], ["Ga", 0.9985, 0.5074, 0.0035], ["Ga", 0.1591, 0.8261, 0.9994], ["Ga", 0.9956, 0.9989, 0.9978], ["Ga", 0.1586, 0.3412, 0.9989], ["Ga", 0.336, 0.6676, 0.9989], ["Ga", 0.3296, 0.1681, 0.9995], ["Ga", 0.496, 0.4996, 0.9998], ["Ga", 0.6687, 0.84, 0.0004], ["Ga", 0.4927, 0.0001, 0.001], ["Ga", 0.6629, 0.3354, 0.0006], ["Ga", 0.8292, 0.6644, 0.0002], ["Ga", 0.8311, 0.1678, 0.0008], ["N", 0.1747, 0.6705, 0.0143], ["N", 0.3255, 0.9981, 0.0133], ["N", 0.161, 0.1713, 0.0108], ["N", 0.3299, 0.5, 0.0125], ["N", 0.4985, 0.8357, 0.0131], ["N", 0.4944, 0.3321, 0.0138], ["N", 0.6625, 0.6696, 0.0133], ["N", 0.8356, 0.0045, 0.014], ["N", 0.6621, 0.166, 0.0124], ["N", 0.8265, 0.5, 0.0154], ["N", 0.9966, 0.833, 0.0124], ["N", 0.9931, 0.3364, 0.0144], ["Ga", 0.1692, 0.6682, 0.0542], ["Ga", 0.3321, 0.9997, 0.0536], ["Ga", 0.1655, 0.1672, 0.0526], ["Ga", 0.3331, 0.5001, 0.0533], ["Ga", 0.4997, 0.8332, 0.0536], ["Ga", 0.4992, 0.3332, 0.0537], ["Ga", 0.6661, 0.667, 0.0535], ["Ga", 0.8341, 0.0004, 0.0538], ["Ga", 0.6664, 0.1668, 0.0535], ["Ga", 0.832, 0.5001, 0.0547], ["Ga", 0.9996, 0.8334, 0.0532], ["Ga", 0.9994, 0.3334, 0.0543], ["N", 0.0, 0.5, 0.0671], ["N", 0.1667, 0.8333, 0.0671], ["N", 0.0, 0.0, 0.0671], ["N", 0.1667, 0.3333, 0.0671], ["N", 0.3333, 0.6667, 0.0671], ["N", 0.3333, 0.1667, 0.0671], ["N", 0.5, 0.5, 0.0671], ["N", 0.6667, 0.8333, 0.0671], ["N", 0.5, 0.0, 0.0671], ["N", 0.6667, 0.3333, 0.0671], ["N", 0.8333, 0.6667, 0.0671], ["N", 0.8333, 0.1667, 0.0671], ["Ga", 0.0, 0.5, 0.1077], ["Ga", 0.1667, 0.8333, 0.1077], ["Ga", 0.0, 0.0, 0.1077], ["Ga", 0.1667, 0.3333, 0.1077], ["Ga", 0.3333, 0.6667, 0.1077], ["Ga", 0.3333, 0.1667, 0.1077], ["Ga", 0.5, 0.5, 0.1077], ["Ga", 0.6667, 0.8333, 0.1077], ["Ga", 0.5, 0.0, 0.1077], ["Ga", 0.6667, 0.3333, 0.1077], ["Ga", 0.8333, 0.6667, 0.1077], ["Ga", 0.8333, 0.1667, 0.1077], ["N", 0.1667, 0.6667, 0.121], ["N", 0.3333, 1.0, 0.121], ["N", 0.1667, 0.1667, 0.121], ["N", 0.3333, 0.5, 0.121], ["N", 0.5, 0.8333, 0.121], ["N", 0.5, 0.3333, 0.121], ["N", 0.6667, 0.6667, 0.121], ["N", 0.8333, 1.0, 0.121], ["N", 0.6667, 0.1667, 0.121], ["N", 0.8333, 0.5, 0.121], ["N", 0.0, 0.8333, 0.121], ["N", 1.0, 0.3333, 0.121], ["Ga", 0.1667, 0.6667, 0.1616], ["Ga", 0.3333, 1.0, 0.1616], ["Ga", 0.1667, 0.1667, 0.1616], ["Ga", 0.3333, 0.5, 0.1616], ["Ga", 0.5, 0.8333, 0.1616], ["Ga", 0.5, 0.3333, 0.1616], ["Ga", 0.6667, 0.6667, 0.1616], ["Ga", 0.8333, 1.0, 0.1616], ["Ga", 0.6667, 0.1667, 0.1616], ["Ga", 0.8333, 0.5, 0.1616], ["Ga", 0.0, 0.8333, 0.1616], ["Ga", 1.0, 0.3333, 0.1616], ["N", 0.0, 0.5, 0.1748], ["N", 0.1667, 0.8333, 0.1748], ["N", 0.0, 0.0, 0.1748], ["N", 0.1667, 0.3333, 0.1748], ["N", 0.3333, 0.6667, 0.1748], ["N", 0.3333, 0.1667, 0.1748], ["N", 0.5, 0.5, 0.1748], ["N", 0.6667, 0.8333, 0.1748], ["N", 0.5, 0.0, 0.1748], ["N", 0.6667, 0.3333, 0.1748], ["N", 0.8333, 0.6667, 0.1748], ["N", 0.8333, 0.1667, 0.1748], ["Ga", 0.0, 0.5, 0.2154], ["Ga", 0.1667, 0.8333, 0.2154], ["Ga", 0.0, 0.0, 0.2154], ["Ga", 0.1667, 0.3333, 0.2154], ["Ga", 0.3333, 0.6667, 0.2154], ["Ga", 0.3333, 0.1667, 0.2154], ["Ga", 0.5, 0.5, 0.2154], ["Ga", 0.6667, 0.8333, 0.2154], ["Ga", 0.5, 0.0, 0.2154], ["Ga", 0.6667, 0.3333, 0.2154], ["Ga", 0.8333, 0.6667, 0.2154], ["Ga", 0.8333, 0.1667, 0.2154], ["N", 0.1667, 0.6667, 0.2287], ["N", 0.3333, 1.0, 0.2287], ["N", 0.1667, 0.1667, 0.2287], ["N", 0.3333, 0.5, 0.2287], ["N", 0.5, 0.8333, 0.2287], ["N", 0.5, 0.3333, 0.2287], ["N", 0.6667, 0.6667, 0.2287], ["N", 0.8333, 1.0, 0.2287], ["N", 0.6667, 0.1667, 0.2287], ["N", 0.8333, 0.5, 0.2287], ["N", 0.0, 0.8333, 0.2287], ["N", 1.0, 0.3333, 0.2287], ["H", 0.3333, 1.0, 0.2498], ["H", 0.1667, 0.1667, 0.2498], ["H", 0.3333, 0.5, 0.2498], ["H", 0.5, 0.8333, 0.2498], ["H", 0.6667, 0.6667, 0.2498], ["H", 0.6667, 0.1667, 0.2498], ["H", 0.8333, 0.5, 0.2498], ["H", 0.0, 0.8333, 0.2498], ["H", 1.0, 0.3333, 0.2498], ["O", 0.0391, 0.6615, 0.7257], ["O", 0.0006, 0.0274, 0.6194], ["O", 0.8011, 0.3583, 0.878], ["O", 0.815, 0.1664, 0.6178], ["O", 0.0892, 0.1923, 0.7165], ["O", 0.5537, 0.7481, 0.6744], ["Ga", 0.0092, 0.1363, 0.7832], ["O", 0.663, 0.9953, 0.6579], ["O", 0.2478, 0.4672, 0.9127], ["O", 0.0396, 0.398, 0.867], ["O", 0.2071, 0.6994, 0.9196], ["Ge", 0.6126, 0.9352, 0.8844], ["O", 0.6532, 0.3013, 0.6203], ["O", 0.4867, 0.9741, 0.8699], ["O", 0.8937, 0.3672, 0.8179], ["O", 0.3543, 0.4736, 0.6995], ["O", 0.363, 0.2365, 0.7182], ["O", 0.0396, 0.5501, 0.7771], ["O", 0.4649, 0.989, 0.9609], ["Ge", 0.741, 0.2892, 0.7949], ["O", 0.5204, 0.0071, 0.6204], ["Ga", 0.1521, 0.3782, 0.706], ["O", 0.1853, 0.1485, 0.667], ["O", 0.1585, 0.3128, 0.6201], ["O", 0.1271, 0.4537, 0.674], ["O", 0.0159, 0.9666, 0.8621], ["O", 0.9525, 0.7655, 0.7665], ["O", 0.5425, 0.7046, 0.7282], ["O", 0.9977, 0.6073, 0.973], ["Ge", 0.644, 0.4902, 0.9489], ["Ga", 0.5289, 0.8289, 0.6373], ["O", 0.8916, 0.3331, 0.7163], ["Ga", 0.8703, 0.9863, 0.8451], ["O", 0.8216, 0.8902, 0.9139], ["Ge", 0.5488, 0.5868, 0.7521], ["Ga", 0.6964, 0.9151, 0.6895], ["O", 0.6234, 0.8118, 0.8646], ["Ga", 0.0161, 0.8027, 0.8544], ["O", 0.6829, 0.9029, 0.9643], ["O", 0.86, 0.1869, 0.9621], ["Ga", 0.9982, 0.6409, 0.6364], ["Ga", 0.041, 0.3585, 0.6424], ["O", 0.0971, 0.6151, 0.8261], ["O", 0.5112, 0.8839, 0.7627], ["Ga", 0.5617, 0.7528, 0.8292], ["O", 0.2273, 0.302, 0.8685], ["Ge", 0.4423, 0.1988, 0.8052], ["O", 0.6006, 0.4269, 0.6733], ["Ga", 0.8325, 0.5133, 0.9006], ["O", 0.6721, 0.497, 0.9136], ["Ge", 0.365, 0.4456, 0.8052], ["O", 0.3809, 0.0226, 0.8109], ["Ga", 0.4711, 0.3928, 0.6977], ["O", 0.6671, 0.6676, 0.7778], ["O", 0.79, 0.0749, 0.8658], ["O", 0.6954, 0.8581, 0.619], ["Ga", 0.642, 0.4603, 0.6373], ["O", 0.6748, 0.3637, 0.9633], ["O", 0.7189, 0.0422, 0.7174], ["O", 0.9596, 0.2167, 0.9149], ["O", 0.9632, 0.7774, 0.8174], ["O", 0.9595, 0.7059, 0.92], ["O", 0.1418, 0.9635, 0.7237], ["Ga", 0.9734, 0.4758, 0.7416], ["O", 0.6194, 0.2983, 0.8171], ["Ga", 0.2713, 0.7227, 0.8436], ["O", 0.5878, 0.4774, 0.7313], ["Ge", 0.0613, 0.4321, 0.7985], ["Ga", 0.8788, 0.245, 0.8835], ["O", 0.321, 0.7341, 0.6959], ["O", 0.3874, 0.476, 0.7692], ["O", 0.8591, 0.9268, 0.6774], ["Ge", 0.0646, 0.6626, 0.9403], ["Ge", 0.3229, 0.6368, 0.9254], ["O", 0.9136, 0.6187, 0.8673], ["Ga", 0.4055, 0.9052, 0.7878], ["O", 0.9635, 0.9745, 0.96], ["O", 0.3188, 0.0081, 0.9109], ["O", 0.3359, 0.2748, 0.8157], ["O", 0.5893, 0.2002, 0.7207], ["Ga", 0.8351, 0.8145, 0.7876], ["O", 0.3786, 0.6941, 0.9605], ["Ga", 0.051, 0.7099, 0.7953], ["Ge", 0.6652, 0.156, 0.6367], ["Ge", 0.7297, 0.2091, 0.704], ["O", 0.7215, 0.2444, 0.6687], ["O", 0.3289, 0.1496, 0.9617], ["O", 0.1249, 0.7988, 0.6198], ["Ge", 0.0958, 0.8165, 0.7438], ["O", 0.6709, 0.0265, 0.9167], ["O", 0.1477, 0.5085, 0.7274], ["Ga", 0.1299, 0.6161, 0.6933], ["O", 0.2094, 0.4472, 0.8148], ["Ga", 0.5945, 0.3227, 0.7457], ["O", 0.8503, 0.9793, 0.7682], ["O", 0.3259, 0.1219, 0.8574], ["Ga", 0.5394, 0.8882, 0.9438], ["O", 0.4784, 0.7787, 0.9122], ["O", 0.7703, 0.3926, 0.7646], ["O", 0.8192, 0.604, 0.6225], ["Ga", 0.8859, 0.8097, 0.937], ["O", 0.9574, 0.4661, 0.9275], ["O", 0.4939, 0.5662, 0.8261], ["Ge", 0.2154, 0.4454, 0.8759], ["O", 0.0046, 0.6295, 0.6726], ["O", 0.4142, 0.7898, 0.8178], ["O", 0.7551, 0.8579, 0.8188], ["Ga", 0.6947, 0.0035, 0.7586], ["Ga", 0.9404, 0.482, 0.8505], ["O", 0.7813, 0.6624, 0.9624], ["O", 0.1627, 0.1365, 0.7688], ["O", 0.4963, 0.4876, 0.9618], ["Ga", 0.1799, 0.1515, 0.8464], ["Ge", 0.3421, 0.9967, 0.8752], ["O", 0.0231, 0.1201, 0.822], ["Ge", 0.4231, 0.6589, 0.6999], ["O", 0.1332, 0.4102, 0.9643], ["O", 0.9521, 0.1823, 0.6604], ["O", 0.3727, 0.6958, 0.6217], ["Ge", 0.3221, 0.0065, 0.9464], ["O", 0.0048, 0.2956, 0.7746], ["O", 0.3105, 0.156, 0.6174], ["O", 0.514, 0.4864, 0.6199], ["O", 0.4552, 0.2248, 0.7698], ["O", 0.313, 0.6204, 0.8667], ["Ga", 0.0183, 0.0911, 0.6835], ["Ga", 0.8377, 0.0188, 0.6375], ["Ge", 0.1731, 0.1621, 0.6317], ["O", 0.2111, 0.8294, 0.7727], ["O", 0.0059, 0.478, 0.6209], ["O", 0.7063, 0.1243, 0.7868], ["Ge", 0.2067, 0.1401, 0.7344], ["Ga", 0.8363, 0.0278, 0.9374], ["O", 0.1735, 0.851, 0.9596], ["Ge", 0.9889, 0.3353, 0.9424], ["O", 0.2037, 0.8335, 0.8612]]}, "structure_after_r2scan": {"lattice_angstrom": [[9.567, 5.524, 0.0], [-9.567, 5.524, 0.0], [0.0, 0.0, 48.226]], "sites_fractional": [["Ga", 0.0028, 0.4948, 0.5823], ["Ga", 0.1626, 0.8259, 0.5838], ["Ga", 0.9992, 0.9968, 0.5801], ["Ga", 0.1692, 0.3322, 0.5806], ["Ga", 0.3387, 0.6691, 0.5843], ["Ga", 0.3343, 0.1636, 0.5801], ["Ga", 0.5008, 0.4963, 0.5831], ["Ga", 0.6705, 0.8316, 0.5808], ["Ga", 0.499, 0.9974, 0.5813], ["Ga", 0.6654, 0.3275, 0.5812], ["Ga", 0.8309, 0.6577, 0.5845], ["Ga", 0.8309, 0.1646, 0.579], ["N", 0.169, 0.6621, 0.5693], ["N", 0.3302, 0.9929, 0.569], ["N", 0.1662, 0.1645, 0.5676], ["N", 0.3353, 0.5, 0.5695], ["N", 0.5036, 0.8333, 0.5684], ["N", 0.5013, 0.33, 0.5679], ["N", 0.6694, 0.6639, 0.5692], ["N", 0.8349, 0.9997, 0.5676], ["N", 0.6643, 0.1633, 0.5674], ["N", 0.8349, 0.4947, 0.5692], ["N", 0.9948, 0.8273, 0.5694], ["N", 0.0012, 0.3298, 0.5683], ["Ga", 0.1676, 0.6663, 0.5289], ["Ga", 0.3324, 0.9982, 0.5284], ["Ga", 0.1666, 0.1666, 0.5275], ["Ga", 0.3344, 0.5012, 0.5287], ["Ga", 0.5, 0.833, 0.5282], ["Ga", 0.5004, 0.3335, 0.5279], ["Ga", 0.6676, 0.666, 0.5286], ["Ga", 0.8334, 0.9996, 0.5274], ["Ga", 0.6656, 0.1664, 0.5273], ["Ga", 0.8338, 0.4999, 0.5285], ["Ga", 0.9989, 0.8315, 0.5286], ["Ga", 0.0007, 0.3339, 0.5277], ["N", 0.0, 0.5, 0.5147], ["N", 0.1667, 0.8333, 0.5147], ["N", 0.0, 0.0, 0.5147], ["N", 0.1667, 0.3333, 0.5147], ["N", 0.3333, 0.6667, 0.5147], ["N", 0.3333, 0.1667, 0.5147], ["N", 0.5, 0.5, 0.5147], ["N", 0.6667, 0.8333, 0.5147], ["N", 0.5, 0.0, 0.5147], ["N", 0.6667, 0.3333, 0.5147], ["N", 0.8333, 0.6667, 0.5147], ["N", 0.8333, 0.1667, 0.5147], ["Ga", 0.0, 0.5, 0.4741], ["Ga", 0.1667, 0.8333, 0.4741], ["Ga", 0.0, 0.0, 0.4741], ["Ga", 0.1667, 0.3333, 0.4741], ["Ga", 0.3333, 0.6667, 0.4741], ["Ga", 0.3333, 0.1667, 0.4741], ["Ga", 0.5, 0.5, 0.4741], ["Ga", 0.6667, 0.8333, 0.4741], ["Ga", 0.5, 0.0, 0.4741], ["Ga", 0.6667, 0.3333, 0.4741], ["Ga", 0.8333, 0.6667, 0.4741], ["Ga", 0.8333, 0.1667, 0.4741], ["N", 0.1667, 0.6667, 0.4608], ["N", 0.3333, 1.0, 0.4608], ["N", 0.1667, 0.1667, 0.4608], ["N", 0.3333, 0.5, 0.4608], ["N", 0.5, 0.8333, 0.4608], ["N", 0.5, 0.3333, 0.4608], ["N", 0.6667, 0.6667, 0.4608], ["N", 0.8333, 1.0, 0.4608], ["N", 0.6667, 0.1667, 0.4608], ["N", 0.8333, 0.5, 0.4608], ["N", 0.0, 0.8333, 0.4608], ["N", 1.0, 0.3333, 0.4608], ["Ga", 0.1667, 0.6667, 0.4202], ["Ga", 0.3333, 1.0, 0.4202], ["Ga", 0.1667, 0.1667, 0.4202], ["Ga", 0.3333, 0.5, 0.4202], ["Ga", 0.5, 0.8333, 0.4202], ["Ga", 0.5, 0.3333, 0.4202], ["Ga", 0.6667, 0.6667, 0.4202], ["Ga", 0.8333, 1.0, 0.4202], ["Ga", 0.6667, 0.1667, 0.4202], ["Ga", 0.8333, 0.5, 0.4202], ["Ga", 0.0, 0.8333, 0.4202], ["Ga", 1.0, 0.3333, 0.4202], ["N", 0.0, 0.5, 0.407], ["N", 0.1667, 0.8333, 0.407], ["N", 0.0, 0.0, 0.407], ["N", 0.1667, 0.3333, 0.407], ["N", 0.3333, 0.6667, 0.407], ["N", 0.3333, 0.1667, 0.407], ["N", 0.5, 0.5, 0.407], ["N", 0.6667, 0.8333, 0.407], ["N", 0.5, 0.0, 0.407], ["N", 0.6667, 0.3333, 0.407], ["N", 0.8333, 0.6667, 0.407], ["N", 0.8333, 0.1667, 0.407], ["Ga", 0.0, 0.5, 0.3664], ["Ga", 0.1667, 0.8333, 0.3664], ["Ga", 0.0, 0.0, 0.3664], ["Ga", 0.1667, 0.3333, 0.3664], ["Ga", 0.3333, 0.6667, 0.3664], ["Ga", 0.3333, 0.1667, 0.3664], ["Ga", 0.5, 0.5, 0.3664], ["Ga", 0.6667, 0.8333, 0.3664], ["Ga", 0.5, 0.0, 0.3664], ["Ga", 0.6667, 0.3333, 0.3664], ["Ga", 0.8333, 0.6667, 0.3664], ["Ga", 0.8333, 0.1667, 0.3664], ["N", 0.1667, 0.6667, 0.3531], ["N", 0.3333, 1.0, 0.3531], ["N", 0.1667, 0.1667, 0.3531], ["N", 0.3333, 0.5, 0.3531], ["N", 0.5, 0.8333, 0.3531], ["N", 0.5, 0.3333, 0.3531], ["N", 0.6667, 0.6667, 0.3531], ["N", 0.8333, 1.0, 0.3531], ["N", 0.6667, 0.1667, 0.3531], ["N", 0.8333, 0.5, 0.3531], ["N", 0.0, 0.8333, 0.3531], ["N", 1.0, 0.3333, 0.3531], ["H", 0.3333, 1.0, 0.332], ["H", 0.1667, 0.1667, 0.332], ["H", 0.3333, 0.5, 0.332], ["H", 0.5, 0.8333, 0.332], ["H", 0.6667, 0.6667, 0.332], ["H", 0.6667, 0.1667, 0.332], ["H", 0.8333, 0.5, 0.332], ["H", 0.0, 0.8333, 0.332], ["H", 1.0, 0.3333, 0.332], ["Ga", 0.0018, 0.5104, 0.0025], ["Ga", 0.1656, 0.8305, 0.0002], ["Ga", 0.9977, 0.0006, 0.9978], ["Ga", 0.1605, 0.3427, 0.9986], ["Ga", 0.3384, 0.6688, 0.9993], ["Ga", 0.3328, 0.1703, 0.9992], ["Ga", 0.4996, 0.5013, 0.9991], ["Ga", 0.671, 0.8409, 0.0007], ["Ga", 0.4977, 0.0018, 0.0015], ["Ga", 0.6662, 0.3366, 0.0007], ["Ga", 0.8325, 0.6668, 0.9999], ["Ga", 0.8335, 0.1697, 0.0013], ["N", 0.1766, 0.6721, 0.0142], ["N", 0.3304, 0.0015, 0.0133], ["N", 0.1639, 0.1728, 0.0106], ["N", 0.333, 0.5008, 0.0122], ["N", 0.501, 0.8365, 0.0134], ["N", 0.4974, 0.3342, 0.0135], ["N", 0.6657, 0.6706, 0.0131], ["N", 0.8379, 0.0059, 0.0141], ["N", 0.6651, 0.1681, 0.013], ["N", 0.8306, 0.5027, 0.0148], ["N", 0.0005, 0.835, 0.0121], ["N", 0.9961, 0.3394, 0.0143], ["Ga", 0.169, 0.668, 0.0542], ["Ga", 0.3328, 0.0003, 0.0538], ["Ga", 0.1659, 0.1676, 0.0526], ["Ga", 0.3335, 0.5, 0.0532], ["Ga", 0.4999, 0.8333, 0.0538], ["Ga", 0.4995, 0.3335, 0.0537], ["Ga", 0.6663, 0.6669, 0.0535], ["Ga", 0.8343, 0.0006, 0.054], ["Ga", 0.6667, 0.1672, 0.0539], ["Ga", 0.8326, 0.5005, 0.0545], ["Ga", 0.9997, 0.8335, 0.0533], ["Ga", 0.9997, 0.3341, 0.0543], ["N", 0.0, 0.5, 0.0671], ["N", 0.1667, 0.8333, 0.0671], ["N", 0.0, 0.0, 0.0671], ["N", 0.1667, 0.3333, 0.0671], ["N", 0.3333, 0.6667, 0.0671], ["N", 0.3333, 0.1667, 0.0671], ["N", 0.5, 0.5, 0.0671], ["N", 0.6667, 0.8333, 0.0671], ["N", 0.5, 0.0, 0.0671], ["N", 0.6667, 0.3333, 0.0671], ["N", 0.8333, 0.6667, 0.0671], ["N", 0.8333, 0.1667, 0.0671], ["Ga", 0.0, 0.5, 0.1077], ["Ga", 0.1667, 0.8333, 0.1077], ["Ga", 0.0, 0.0, 0.1077], ["Ga", 0.1667, 0.3333, 0.1077], ["Ga", 0.3333, 0.6667, 0.1077], ["Ga", 0.3333, 0.1667, 0.1077], ["Ga", 0.5, 0.5, 0.1077], ["Ga", 0.6667, 0.8333, 0.1077], ["Ga", 0.5, 0.0, 0.1077], ["Ga", 0.6667, 0.3333, 0.1077], ["Ga", 0.8333, 0.6667, 0.1077], ["Ga", 0.8333, 0.1667, 0.1077], ["N", 0.1667, 0.6667, 0.121], ["N", 0.3333, 1.0, 0.121], ["N", 0.1667, 0.1667, 0.121], ["N", 0.3333, 0.5, 0.121], ["N", 0.5, 0.8333, 0.121], ["N", 0.5, 0.3333, 0.121], ["N", 0.6667, 0.6667, 0.121], ["N", 0.8333, 1.0, 0.121], ["N", 0.6667, 0.1667, 0.121], ["N", 0.8333, 0.5, 0.121], ["N", 0.0, 0.8333, 0.121], ["N", 1.0, 0.3333, 0.121], ["Ga", 0.1667, 0.6667, 0.1616], ["Ga", 0.3333, 1.0, 0.1616], ["Ga", 0.1667, 0.1667, 0.1616], ["Ga", 0.3333, 0.5, 0.1616], ["Ga", 0.5, 0.8333, 0.1616], ["Ga", 0.5, 0.3333, 0.1616], ["Ga", 0.6667, 0.6667, 0.1616], ["Ga", 0.8333, 1.0, 0.1616], ["Ga", 0.6667, 0.1667, 0.1616], ["Ga", 0.8333, 0.5, 0.1616], ["Ga", 0.0, 0.8333, 0.1616], ["Ga", 1.0, 0.3333, 0.1616], ["N", 0.0, 0.5, 0.1748], ["N", 0.1667, 0.8333, 0.1748], ["N", 0.0, 0.0, 0.1748], ["N", 0.1667, 0.3333, 0.1748], ["N", 0.3333, 0.6667, 0.1748], ["N", 0.3333, 0.1667, 0.1748], ["N", 0.5, 0.5, 0.1748], ["N", 0.6667, 0.8333, 0.1748], ["N", 0.5, 0.0, 0.1748], ["N", 0.6667, 0.3333, 0.1748], ["N", 0.8333, 0.6667, 0.1748], ["N", 0.8333, 0.1667, 0.1748], ["Ga", 0.0, 0.5, 0.2154], ["Ga", 0.1667, 0.8333, 0.2154], ["Ga", 0.0, 0.0, 0.2154], ["Ga", 0.1667, 0.3333, 0.2154], ["Ga", 0.3333, 0.6667, 0.2154], ["Ga", 0.3333, 0.1667, 0.2154], ["Ga", 0.5, 0.5, 0.2154], ["Ga", 0.6667, 0.8333, 0.2154], ["Ga", 0.5, 0.0, 0.2154], ["Ga", 0.6667, 0.3333, 0.2154], ["Ga", 0.8333, 0.6667, 0.2154], ["Ga", 0.8333, 0.1667, 0.2154], ["N", 0.1667, 0.6667, 0.2287], ["N", 0.3333, 1.0, 0.2287], ["N", 0.1667, 0.1667, 0.2287], ["N", 0.3333, 0.5, 0.2287], ["N", 0.5, 0.8333, 0.2287], ["N", 0.5, 0.3333, 0.2287], ["N", 0.6667, 0.6667, 0.2287], ["N", 0.8333, 1.0, 0.2287], ["N", 0.6667, 0.1667, 0.2287], ["N", 0.8333, 0.5, 0.2287], ["N", 0.0, 0.8333, 0.2287], ["N", 1.0, 0.3333, 0.2287], ["H", 0.3333, 1.0, 0.2498], ["H", 0.1667, 0.1667, 0.2498], ["H", 0.3333, 0.5, 0.2498], ["H", 0.5, 0.8333, 0.2498], ["H", 0.6667, 0.6667, 0.2498], ["H", 0.6667, 0.1667, 0.2498], ["H", 0.8333, 0.5, 0.2498], ["H", 0.0, 0.8333, 0.2498], ["H", 1.0, 0.3333, 0.2498], ["O", 0.0337, 0.6575, 0.7281], ["O", 0.0, 0.0275, 0.6193], ["O", 0.7991, 0.3231, 0.8774], ["O", 0.8155, 0.1654, 0.618], ["O", 0.0865, 0.1862, 0.7169], ["O", 0.5497, 0.7445, 0.674], ["Ga", 0.0168, 0.1354, 0.7852], ["O", 0.6589, 0.9944, 0.6582], ["O", 0.2608, 0.4565, 0.9141], ["O", 0.0477, 0.3747, 0.8687], ["O", 0.205, 0.679, 0.9188], ["Ge", 0.6253, 0.9152, 0.8853], ["O", 0.6539, 0.3008, 0.6204], ["O", 0.5043, 0.9588, 0.8689], ["O", 0.8992, 0.3577, 0.8191], ["O", 0.3498, 0.4651, 0.6991], ["O", 0.3593, 0.2269, 0.718], ["O", 0.0469, 0.5466, 0.779], ["O", 0.4795, 0.9947, 0.9615], ["Ge", 0.7518, 0.289, 0.7955], ["O", 0.5212, 0.0076, 0.6202], ["Ga", 0.1474, 0.3731, 0.7066], ["O", 0.1834, 0.1455, 0.6671], ["O", 0.1574, 0.3122, 0.6203], ["O", 0.1224, 0.4498, 0.6748], ["O", 0.0298, 0.9482, 0.8643], ["O", 0.9653, 0.7752, 0.7716], ["O", 0.5349, 0.6944, 0.7276], ["O", 0.0034, 0.6056, 0.9709], ["Ge", 0.6534, 0.4913, 0.9486], ["Ga", 0.5262, 0.8301, 0.6369], ["O", 0.8955, 0.3295, 0.7174], ["Ga", 0.8851, 0.9623, 0.8461], ["O", 0.818, 0.8867, 0.914], ["Ge", 0.542, 0.5769, 0.7512], ["Ga", 0.692, 0.9108, 0.6891], ["O", 0.6276, 0.7867, 0.8653], ["Ga", 0.0321, 0.7804, 0.8607], ["O", 0.6846, 0.8977, 0.9643], ["O", 0.8553, 0.1844, 0.9627], ["Ga", 0.9979, 0.6402, 0.637], ["Ga", 0.0394, 0.3574, 0.6427], ["O", 0.1123, 0.5881, 0.8281], ["O", 0.5191, 0.8765, 0.7629], ["Ga", 0.5713, 0.7347, 0.8296], ["O", 0.2358, 0.281, 0.8705], ["Ge", 0.4524, 0.1893, 0.8055], ["O", 0.5971, 0.4222, 0.6731], ["Ga", 0.8253, 0.4668, 0.9017], ["O", 0.6868, 0.4936, 0.9135], ["Ge", 0.3707, 0.4284, 0.8054], ["O", 0.3943, 0.014, 0.811], ["Ga", 0.4672, 0.3829, 0.6977], ["O", 0.6679, 0.6644, 0.7752], ["O", 0.8025, 0.0494, 0.8664], ["O", 0.6933, 0.8584, 0.619], ["Ga", 0.6419, 0.4598, 0.6373], ["O", 0.6776, 0.3607, 0.9633], ["O", 0.7196, 0.0403, 0.717], ["O", 0.965, 0.2056, 0.9168], ["O", 0.9794, 0.7485, 0.8246], ["O", 0.9927, 0.7421, 0.9195], ["O", 0.1408, 0.9567, 0.7259], ["Ga", 0.9749, 0.4718, 0.7436], ["O", 0.6277, 0.2939, 0.8174], ["Ga", 0.286, 0.7041, 0.8452], ["O", 0.5858, 0.4695, 0.7309], ["Ge", 0.0742, 0.4333, 0.8012], ["Ga", 0.885, 0.2186, 0.884], ["O", 0.317, 0.7275, 0.6957], ["O", 0.3863, 0.4627, 0.7693], ["O", 0.8553, 0.9254, 0.6766], ["Ge", 0.0808, 0.6824, 0.94], ["Ge", 0.327, 0.626, 0.9264], ["O", 0.9344, 0.5936, 0.873], ["Ga", 0.4133, 0.8917, 0.7887], ["O", 0.9668, 0.9767, 0.9599], ["O", 0.3454, 0.9997, 0.9114], ["O", 0.3429, 0.2592, 0.8168], ["O", 0.5947, 0.2038, 0.7201], ["Ga", 0.829, 0.8155, 0.7844], ["O", 0.3804, 0.694, 0.9609], ["Ga", 0.0604, 0.7038, 0.7982], ["Ge", 0.6662, 0.1559, 0.6368], ["Ge", 0.735, 0.2102, 0.7038], ["O", 0.7296, 0.2473, 0.6686], ["O", 0.3367, 0.1521, 0.9611], ["O", 0.1239, 0.7965, 0.6199], ["Ge", 0.099, 0.8127, 0.7466], ["O", 0.6746, 0.0197, 0.9163], ["O", 0.1475, 0.506, 0.7283], ["Ga", 0.1256, 0.6116, 0.6944], ["O", 0.2159, 0.4249, 0.8159], ["Ga", 0.6023, 0.3221, 0.7463], ["O", 0.8555, 0.9838, 0.7681], ["O", 0.3393, 0.1055, 0.8581], ["Ga", 0.5422, 0.8846, 0.9437], ["O", 0.4824, 0.7689, 0.9128], ["O", 0.7801, 0.3939, 0.7651], ["O", 0.8195, 0.6036, 0.6227], ["Ga", 0.8934, 0.8139, 0.9364], ["O", 0.9499, 0.453, 0.927], ["O", 0.5073, 0.5503, 0.8247], ["Ge", 0.2249, 0.4255, 0.8776], ["O", 0.0032, 0.6288, 0.6735], ["O", 0.4234, 0.7736, 0.8181], ["O", 0.7655, 0.8424, 0.8189], ["Ga", 0.6992, 0.0056, 0.7577], ["Ga", 0.9508, 0.4613, 0.8528], ["O", 0.7909, 0.6632, 0.9616], ["O", 0.1683, 0.1381, 0.7694], ["O", 0.5056, 0.492, 0.9609], ["Ga", 0.1911, 0.1327, 0.8481], ["Ge", 0.3626, 0.9833, 0.8755], ["O", 0.0336, 0.099, 0.8231], ["Ge", 0.4182, 0.6509, 0.699], ["O", 0.1324, 0.4069, 0.9639], ["O", 0.952, 0.1809, 0.6607], ["O", 0.3705, 0.6958, 0.6215], ["Ge", 0.3391, 0.0124, 0.9467], ["O", 0.0118, 0.2943, 0.7771], ["O", 0.3104, 0.157, 0.6175], ["O", 0.5147, 0.4864, 0.6198], ["O", 0.4636, 0.2223, 0.7703], ["O", 0.3267, 0.5974, 0.8669], ["Ga", 0.0163, 0.0878, 0.6835], ["Ga", 0.8371, 0.0169, 0.6377], ["Ge", 0.1722, 0.1617, 0.6318], ["O", 0.2174, 0.8212, 0.7743], ["O", 0.0059, 0.4777, 0.6213], ["O", 0.7079, 0.124, 0.7854], ["Ge", 0.2048, 0.1356, 0.7349], ["Ga", 0.838, 0.0247, 0.9385], ["O", 0.1938, 0.8538, 0.9602], ["Ge", 0.9848, 0.3294, 0.9428], ["O", 0.2226, 0.8162, 0.8634]]}, "definitions": "The barrier for holes is the channel's valence edge less the insulator's, and that for electrons is the insulator's conduction edge less the channel's. By our own rule, the glass's valence edge passes over one filled level for every 20 anions, which in oxides usually puts it 0.2 to 0.7 eV under the highest, and with nitrogen can put it further. Its conduction edge passes over up to as many empty levels that are spread over fewer than ten atoms.", "run_times": ["r²SCAN and HSE06 on the channel's crystal (4 atoms): 11 s on 16 vCPUs (Intel Xeon).", "melt, quench and vibrations of the glass with PET-MAD, 6 runs (116 atoms): 2,116 to 2,447 s each on 4 vCPUs (AMD EPYC).", "r²SCAN relaxation of the glass in the DFT code, 6 runs (116 atoms): 174 to 456 s each on 16 vCPUs (AMD EPYC, Intel Xeon).", "levels of the glass in the DFT code, once with HSE06 and twice with dielectric-dependent PBE0, 6 runs (116 atoms): 401 to 1,393 s each on 16 vCPUs (AMD EPYC).", "melt and quench of the insulator on the channel with PET-MAD, 10 runs (304 atoms): 1,415 to 4,714 s each on 16 vCPUs (AMD EPYC).", "r²SCAN relaxation of the stack in the DFT code, 10 runs (394 atoms): 307 to 777 s each on 16 vCPUs (AMD EPYC, Intel Xeon)."]}